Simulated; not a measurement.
{"material": "amorphous SiO₂/largely crystalline HfO₂ with an oxide layer of 75% Yb and 25% In", "family": "dipole layers between amorphous silica and largely crystalline hafnia", "design": {"dopant": "Yb", "codopant": "In", "share": 25}, "added_cations_1e14_per_cm2": {"In": 1.81, "Yb": 5.44}, "method": "Learned potentials made this structure. NEP89 quenched the two films, and PET-MAD relaxed them, and then, with every mass set to 25 u, melted the middle of the stack at 5000 K, held it at 3200 K for 4.5 ps, cooled it to 1400 K in 9 ps and then to 100 K, and relaxed it. r²SCAN in VASP at 420 eV (PAW, Γ point, dipole correction) then relaxed it for up to 12 steps, towards 0.12 eV/Å. Atoms tagged 0 stayed where the potentials put them, and those tagged 2 moved as one body. A threshold shift is the vacuum step of a blank, which is the same stack with a layer of HfO₂, less this stack's. The learned potential is poor for open 4f shells, so it melted Lu in place of Yb, and only the DFT relaxation tells the two apart. There Yb is trivalent, with its 4f electrons held in the core, so their levels are left out of the gap. Our DFT code has no PAW file of Eu, Gd or Yb with 4f in the core, so VASP calculated these cells. The undoped ones are our DFT code's.", "check_against_measurements": "This method missed its check: for six elements, differences between mean shifts were 0.32 V off, where 0.25 was allowed and predicting no change gives 0.44. That supports a large change's direction, and not its size. The other quantities are unchecked. No measured shift was compared for In. No measured shift was compared for Yb.", "limits": "There is no silicon channel, gate metal or fixed charge, and the layer was put at the interface by hand. The potentials have no explicit long-range electrostatics. PET-MAD's energies favour large dipoles more than r²SCAN's do, so it probably exaggerates differences between layers. The slab's free faces can set its gap. The melt's height is fixed by an assumed volume for each oxide, which the added thickness mostly repeats.", "note": "This is one small glass. Its step scatters from glass to glass by 0.6 to 1.2 V, depending on the layer, so only the mean of many is a prediction. A state's shares are of its weight inside VASP's PAW spheres, and another division would give other shares.", "zero_of_the_shifts": "The blank only adds HfO₂ to HfO₂, which should shift nothing, yet its vacuum step lies 0.26 ± 0.05 V from that of the stack with no layer, for an unknown cause. So the zero of these shifts is unsure by about that much, and those from the blank were mostly more negative than the measured ones. This layer's mean shift is negative from the blank and positive from the stack with no layer, so the calculation doesn't show which way it moves a threshold.", "threshold_shift_of_all_cells_V": {"mean": -0.165, "standard_error": 0.072, "cells": 125, "mean_from_the_stack_with_no_layer": 0.103}, "r2SCAN": {"vacuum_step_hafnia_less_silica_eV": -1.845, "slab_gap_eV": 3.549, "highest_filled_state_shares": {"O": 0.89, "Si": 0.0, "Hf": 0.04, "Yb": 0.07, "In": 0.0}, "lowest_empty_state_shares": {"O": 0.38, "Si": 0.04, "Hf": 0.09, "Yb": 0.07, "In": 0.43}, "threshold_shift_V": 0.555, "largest_force_left_eV_per_angstrom": 0.125, "dopants": {"In": {"effective_coordination_number": 4.35, "oxygen_bond_angstrom": 2.172, "share_of_its_oxygens_on_Si": 0.8, "share_of_its_oxygens_on_Hf": 0.2}, "Yb": {"effective_coordination_number": 5.44, "oxygen_bond_angstrom": 2.218, "share_of_its_oxygens_on_Si": 0.56, "share_of_its_oxygens_on_Hf": 0.56}}, "Si_O_Si_bridges": 39, "oxygens_on_one_Si": 18, "O_O_bonds": 0}, "structure_from_the_learned_potentials": {"cell_angstrom": [10.5, 10.5, 29.0], "elements": "O Si O Si O O O Si Si Si Si O O O O O O O Si O O O O O O O O Si Si O O O Si Si Si Si O O O O O Si O Si Si O O Si O O O Si Si Si O O Si O O O O O O O O O O Si Si O O Si O O O Hf Hf O O O O Hf Hf O O Hf O O O Hf Hf O Hf O O O O O O Hf Hf Hf O Hf Hf O O O O O O O O O Hf Hf Hf O O O O Hf Hf O O O Hf O O Hf O Hf Hf O Hf O O O O Hf O O O O O O Yb O O O O Yb Yb O O In Yb O Yb O O In O Yb", "tags": "00011100100010000111001100100010110000110000111000011111110011111011111012211122112222122111112111222211121111111112222122222211112121212212222211111111111111111111", "positions_angstrom": [[5.39, 8.342, 5.723], [2.246, 3.444, 5.807], [2.34, 6.485, 7.791], [5.284, 8.175, 12.033], [8.691, 2.446, 9.707], [5.819, 6.713, 12.568], [1.194, 2.421, 5.089], [0.856, 8.887, 6.305], [8.95, 4.022, 9.351], [4.861, 2.137, 6.421], [2.404, 6.354, 6.162], [0.125, 1.775, 7.414], [7.38, 0.231, 10.178], [1.341, 10.381, 5.868], [5.27, 7.155, 8.039], [6.27, 3.005, 6.433], [5.158, 4.375, 8.282], [0.653, 2.311, 18.168], [2.592, 1.644, 10.866], [8.64, 4.999, 10.56], [3.773, 2.955, 5.514], [7.704, 4.504, 8.317], [1.081, 0.834, 15.904], [7.597, 2.014, 12.081], [3.962, 6.274, 5.793], [1.108, 8.76, 7.903], [2.721, 8.063, 9.764], [6.443, 4.4, 7.286], [5.823, 9.786, 6.337], [7.312, 9.922, 5.748], [7.575, 8.297, 9.117], [1.628, 7.661, 5.567], [7.431, 2.689, 13.532], [7.44, 1.816, 10.497], [0.986, 2.712, 8.394], [5.941, 8.342, 8.894], [6.418, 5.698, 6.294], [5.719, 9.681, 7.965], [3.468, 9.676, 14.687], [9.719, 9.562, 10.108], [4.353, 1.982, 7.973], [0.433, 1.247, 5.911], [5.031, 0.62, 5.863], [8.786, 10.09, 6.3], [2.682, 8.984, 11.085], [5.417, 8.303, 10.402], [3.656, 8.359, 12.187], [1.553, 7.498, 8.804], [9.752, 8.802, 6.038], [9.444, 0.815, 5.449], [1.853, 4.984, 5.472], [5.506, 2.259, 15.729], [10.286, 8.264, 10.815], [2.383, 8.479, 14.875], [2.975, 0.033, 10.751], [2.257, 1.83, 12.447], [7.543, 7.788, 15.468], [5.913, 7.862, 15.543], [0.121, 3.906, 9.042], [8.699, 10.322, 7.916], [1.142, 8.667, 11.699], [6.101, 1.934, 14.179], [8.794, 2.596, 14.406], [0.285, 7.118, 9.752], [1.473, 1.844, 9.691], [2.088, 3.343, 7.406], [8.335, 2.664, 18.896], [8.316, 9.738, 9.331], [4.794, 2.986, 9.168], [3.7, 2.776, 10.367], [6.14, 2.557, 9.929], [5.295, 6.881, 6.437], [0.871, 9.061, 14.522], [7.823, 0.654, 23.907], [7.495, 9.404, 22.093], [7.194, 4.145, 18.005], [7.275, 0.838, 18.307], [3.701, 7.453, 19.617], [10.264, 0.659, 23.856], [4.966, 9.41, 21.897], [6.197, 4.205, 20.272], [0.313, 7.218, 13.449], [1.132, 4.154, 22.382], [2.572, 4.152, 23.909], [5.013, 7.658, 23.855], [8.969, 5.904, 23.482], [6.03, 3.778, 16.084], [7.823, 4.154, 23.911], [2.246, 2.404, 22.094], [10.066, 2.277, 19.791], [7.377, 7.43, 18.677], [0.414, 4.149, 20.231], [10.311, 5.948, 19.63], [6.103, 0.668, 20.21], [2.573, 0.653, 23.908], [7.105, 4.302, 13.408], [2.413, 7.782, 16.359], [0.907, 0.634, 20.226], [7.495, 2.405, 22.095], [3.717, 5.903, 23.483], [3.718, 9.402, 23.482], [6.382, 4.155, 22.383], [8.488, 5.567, 18.937], [4.814, 5.762, 19.819], [2.181, 7.889, 18.406], [2.245, 9.404, 22.094], [5.931, 2.479, 18.268], [6.133, 7.639, 20.286], [8.094, 9.173, 14.837], [6.189, 0.906, 16.417], [9.013, 7.836, 19.722], [3.661, 4.193, 19.529], [8.665, 4.068, 16.73], [6.444, 9.363, 18.38], [4.749, 2.545, 19.854], [1.132, 0.654, 22.383], [8.969, 2.404, 23.484], [10.264, 4.159, 23.852], [10.218, 2.411, 21.898], [10.498, 6.643, 15.32], [7.824, 7.654, 23.908], [1.133, 7.654, 22.38], [8.968, 9.404, 23.483], [2.573, 7.652, 23.906], [10.217, 9.413, 21.896], [10.216, 5.913, 21.897], [4.843, 9.52, 19.657], [0.67, 9.374, 18.056], [8.352, 7.78, 16.897], [10.144, 9.473, 19.856], [2.245, 5.902, 22.094], [1.836, 5.672, 15.902], [6.382, 7.654, 22.382], [3.43, 9.475, 18.164], [6.382, 0.653, 22.382], [8.862, 0.598, 16.992], [7.496, 5.903, 22.096], [10.264, 7.659, 23.853], [3.628, 0.95, 19.565], [3.718, 2.403, 23.484], [4.968, 2.41, 21.9], [5.013, 4.158, 23.855], [5.014, 0.655, 23.854], [4.966, 5.912, 21.898], [9.315, 7.766, 11.995], [8.826, 0.383, 19.692], [9.267, 4.802, 14.853], [3.904, 1.981, 15.665], [9.974, 5.516, 12.982], [1.184, 6.08, 17.992], [5.969, 9.383, 12.807], [10.02, 2.344, 16.343], [2.072, 0.711, 18.086], [6.024, 5.925, 18.156], [3.711, 5.311, 15.447], [5.578, 5.613, 14.663], [7.946, 5.971, 12.165], [1.002, 7.682, 20.183], [5.774, 9.906, 14.776], [0.774, 4.045, 15.522], [2.269, 7.044, 14.015], [2.472, 1.17, 14.386], [7.744, 6.404, 14.638], [9.908, 9.503, 16.117]]}, "structure_after_r2SCAN": {"cell_angstrom": [10.5, 10.5, 29.0], "elements": "O Si O Si O O O Si Si Si Si O O O O O O O Si O O O O O O O O Si Si O O O Si Si Si Si O O O O O Si O Si Si O O Si O O O Si Si Si O O Si O O O O O O O O O O Si Si O O Si O O O Hf Hf O O O O Hf Hf O O Hf O O O Hf Hf O Hf O O O O O O Hf Hf Hf O Hf Hf O O O O O O O O O Hf Hf Hf O O O O Hf Hf O O O Hf O O Hf O Hf Hf O Hf O O O O Hf O O O O O O Yb O O O O Yb Yb O O In Yb O Yb O O In O Yb", "tags": "00011100100010000111001100100010110000110000111000011111110011111011111012211122112222122111112111222211121111111112222122222211112121212212222211111111111111111111", "positions_angstrom": [[5.39, 8.342, 5.723], [2.246, 3.444, 5.807], [2.34, 6.485, 7.791], [5.335, 8.244, 12.048], [8.69, 2.466, 9.673], [5.897, 6.807, 12.633], [1.194, 2.421, 5.089], [0.856, 8.887, 6.305], [8.961, 4.041, 9.341], [4.861, 2.137, 6.421], [2.404, 6.354, 6.162], [0.125, 1.775, 7.414], [7.387, 0.254, 10.192], [1.341, 10.381, 5.868], [5.27, 7.155, 8.039], [6.27, 3.005, 6.433], [5.158, 4.375, 8.282], [0.909, 2.521, 18.129], [2.621, 1.689, 10.853], [8.677, 5.037, 10.548], [3.773, 2.955, 5.514], [7.704, 4.504, 8.317], [1.335, 1.003, 15.917], [7.724, 2.081, 12.068], [3.962, 6.274, 5.793], [1.108, 8.76, 7.903], [2.732, 8.092, 9.75], [6.443, 4.4, 7.286], [5.823, 9.786, 6.337], [7.312, 9.922, 5.748], [7.581, 8.313, 9.128], [1.628, 7.661, 5.567], [7.668, 2.81, 13.503], [7.465, 1.84, 10.501], [0.986, 2.712, 8.394], [5.941, 8.342, 8.894], [6.418, 5.698, 6.294], [5.719, 9.681, 7.965], [3.672, 9.825, 14.617], [9.74, 9.616, 10.084], [4.353, 1.982, 7.973], [0.433, 1.247, 5.911], [5.031, 0.62, 5.863], [8.786, 10.09, 6.3], [2.738, 9.033, 11.058], [5.436, 8.299, 10.41], [3.703, 8.422, 12.182], [1.553, 7.498, 8.804], [9.752, 8.802, 6.038], [9.444, 0.815, 5.449], [1.853, 4.984, 5.472], [5.734, 2.445, 15.736], [10.327, 8.345, 10.81], [2.554, 8.657, 14.815], [3.036, 0.083, 10.738], [2.316, 1.898, 12.435], [7.735, 8.002, 15.478], [6.118, 8.176, 15.582], [0.121, 3.906, 9.042], [8.699, 10.322, 7.916], [1.194, 8.743, 11.68], [6.341, 2.083, 14.192], [9.036, 2.729, 14.373], [0.293, 7.156, 9.777], [1.491, 1.857, 9.688], [2.088, 3.343, 7.406], [8.612, 2.893, 18.934], [8.318, 9.763, 9.337], [4.804, 2.991, 9.166], [3.696, 2.842, 10.347], [6.134, 2.555, 9.962], [5.295, 6.881, 6.437], [1.063, 9.283, 14.457], [8.116, 0.904, 23.865], [7.788, 9.654, 22.051], [7.488, 4.373, 18.034], [7.568, 1.073, 18.283], [3.984, 7.653, 19.55], [10.557, 0.909, 23.814], [5.259, 9.661, 21.855], [6.498, 4.451, 20.246], [0.39, 7.431, 13.46], [1.426, 4.404, 22.34], [2.865, 4.403, 23.867], [5.306, 7.909, 23.813], [9.262, 6.154, 23.44], [6.215, 3.986, 16.055], [8.116, 4.404, 23.869], [2.539, 2.654, 22.052], [10.363, 2.513, 19.761], [7.674, 7.658, 18.686], [0.701, 4.392, 20.199], [10.598, 6.195, 19.617], [6.391, 0.922, 20.194], [2.866, 0.903, 23.866], [7.382, 4.427, 13.4], [2.565, 8.035, 16.329], [1.204, 0.871, 20.196], [7.788, 2.656, 22.053], [4.011, 6.154, 23.441], [4.011, 9.653, 23.44], [6.676, 4.406, 22.342], [8.794, 5.805, 18.908], [5.106, 6.005, 19.789], [2.452, 8.124, 18.374], [2.538, 9.654, 22.052], [6.237, 2.722, 18.246], [6.416, 7.873, 20.265], [8.382, 9.297, 14.746], [6.423, 1.102, 16.439], [9.316, 8.074, 19.706], [3.974, 4.429, 19.532], [8.884, 4.192, 16.719], [6.736, 9.607, 18.408], [5.056, 2.783, 19.823], [1.425, 0.904, 22.341], [9.262, 2.655, 23.442], [10.557, 4.41, 23.81], [10.511, 2.661, 21.856], [10.587, 6.88, 15.325], [8.117, 7.904, 23.866], [1.426, 7.904, 22.338], [9.261, 9.654, 23.441], [2.866, 7.903, 23.864], [10.51, 9.664, 21.855], [10.51, 6.163, 21.855], [5.134, 9.77, 19.626], [0.94, 9.6, 18.035], [8.561, 8.055, 16.903], [10.443, 9.712, 19.83], [2.538, 6.153, 22.052], [1.965, 5.912, 15.902], [6.676, 7.904, 22.34], [3.694, 9.695, 18.168], [6.675, 0.904, 22.34], [9.11, 0.796, 16.949], [7.789, 6.154, 22.054], [10.557, 7.909, 23.811], [3.942, 1.202, 19.494], [4.011, 2.653, 23.442], [5.261, 2.66, 21.858], [5.306, 4.408, 23.813], [5.307, 0.906, 23.812], [5.26, 6.163, 21.857], [9.355, 7.898, 12.005], [9.135, 0.609, 19.632], [9.391, 4.968, 14.83], [4.138, 2.107, 15.635], [10.086, 5.723, 12.981], [1.414, 6.331, 17.975], [6.027, 9.477, 12.779], [10.292, 2.531, 16.3], [2.347, 0.938, 18.044], [6.336, 6.162, 18.146], [3.853, 5.567, 15.541], [5.725, 5.805, 14.742], [8.05, 6.077, 12.134], [1.307, 7.933, 20.158], [5.972, 10.137, 14.712], [0.93, 4.288, 15.499], [2.347, 7.184, 14.022], [2.67, 1.303, 14.357], [7.831, 6.539, 14.748], [10.14, 9.677, 16.101]]}, "run_times": ["melt and quench of 2 cells with the learned potential PET-MAD, 64 runs (164 atoms): 4,088 to 6,541 s each on 4 vCPUs (AMD EPYC).", "r²SCAN relaxation in VASP, 127 runs (164 atoms): 902 to 9,894 s each on 16 vCPUs (AMD EPYC, Intel Xeon).", "HSE06 single point in VASP, 4 runs (164 atoms): 1,234 to 2,274 s each on 16 vCPUs (AMD EPYC).", "r²SCAN relaxation in VASP, with no result as it passed its time limit: 24,004 s on 16 vCPUs (AMD EPYC)."]}